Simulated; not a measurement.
{"formula": "In0.625Mo0.375N", "space_group": "P6_3mc", "property": "random alloy", "of": {"alloy": "In1-xMoxN", "x": 0.375}, "method": {"name": "r²SCAN on a special quasirandom cell of 64 atoms, at 0 K and without the entropy of mixing", "program": "The DFT code, and icet 4.0 for the arrangement", "known_error": "We have no test on such alloys, and in our tests on eight alloys of two metals, the mixing energy missed the measured or fitted one by 17 meV per atom on average, and by 48 in Cu–Au."}, "notes": ["Those differ slightly, which adds to the error of any difference between the runs, and can by itself fail a check.", "In our tests on metals, r²SCAN made strong magnets' moments 14% too large on average, and gave moments to many that have no magnetic order, which can also shift a mixing energy.", "Without a U, r²SCAN's gap in a compound with moments on an open d shell can be several times too narrow, or missing.", "The distances are means over each shared site's 4 nearest atoms in the structure that is given, and leave out any bond that the cell has formed since.", "The formation energy is relative to bcc Mo, tetragonal In and N₂ molecules.", "Our list of phases has no other structure of this formula, so none was compared."], "caution": "Some of these results are doubtful; see the notes after them.", "values": {"mixing_energy_meV_per_atom": 110.7, "interaction_parameter_eV_per_shared_site": 0.945, "formation_energy_eV_per_atom": -0.034, "net_spin_moment_μB_per_atom": 0.04, "mean_sizes_of_spin_moments_in_atomic_spheres_μB": {"Mo": 0.17}, "density_g_per_cm3": 6.88, "volume_Å3_per_atom": 14.68, "volume_above_vegards_law_percent": 4.4, "mean_lengths_of_the_given_structures_bonds_Å": {"In–N": 2.32, "Mo–N": 2.03}}, "structure": {"cell": {"a": 3.498, "c": 5.571}, "sites": [[{"In": 0.625, "Mo": 0.375}, "2b", "1/3", "2/3", 0], ["N", "2b", "1/3", "2/3", 0.4113]], "relaxed_in": "r²SCAN", "starting_structure": "one between the relaxed InN and MoN, both begun in the structure of InN, which is a measured one from the Crystallography Open Database"}, "ground_state": {"method": "r²SCAN", "program": "dft", "energy_above_hull_meV_per_atom": 266}, "notes_on_the_results": {"notes": ["The cell didn't keep the structure that is given, since its atoms moved up to 1.7 Å from their sites and it was strained by 5%, so its values are those of a distorted form.", "The cell has no gap in r²SCAN, so HSE06 wasn't run.", "MoN keeps this space group, but differs much from InN in its atoms' places or its cell's shape, and the mixing energy and Vegard's law are taken from that form.", "Among measured and predicted phases the hull is of InN (P6_3mc), Mo5N6 (P6_3/mcm) and In, and lies 155 meV per atom below those end members.", "The mixing energy takes the end members on the cell's own k-points, and would be 110.9 meV per atom with them on their usual meshes. In our tests on small cells of metals, the k-points left errors of up to 4 meV per atom in the mixing energy.", "Neither end member was found to have moments, and the cell was started with parallel spins on Mo. Another cell, which was started without spin, gave a mixing energy of 119.8 meV per atom, at x = 0.375. No other start was tried, so a lower state may exist.", "The structure is the supercell's average, in InN's symmetry, and the atoms lie up to 1.65 Å from its sites. A learned potential took the relaxation's first steps, and DFT finished it."]}, "run_times": {"this_property": ["r²SCAN single point, 13 runs: from 3 s (4 atoms, 600 k-points, light settings) to 17 s (8 atoms, 432 k-points, spin-polarised, light settings) on 4 vCPUs (AMD EPYC), summing to 1.8 min.", "r²SCAN single point, 3 runs: from 14 s (4 atoms, 1,920 k-points) to 3.8 min (64 atoms, 120 k-points) on 16 vCPUs (AMD EPYC), summing to 4.2 min.", "r²SCAN relaxation, 6 runs (4 atoms): from 6 s (405 k-points, 5 steps) to 19 s (864 k-points, spin-polarised, 9 steps) on 4 vCPUs (AMD EPYC), summing to 79 s.", "r²SCAN relaxation, 4 runs: from 8 s (4 atoms, 4,332 k-points, 3 steps) to 7.5 min (64 atoms, 48 k-points, spin-polarised, 6 steps) on 16 vCPUs (AMD EPYC), summing to 10 min.", "r²SCAN single point with band energies, 3 runs (4 atoms): from 3 s (847 k-points, bands at 3 k-points) to 8 s (1,183 k-points, bands at 330 k-points) on 4 vCPUs (AMD EPYC), summing to 17 s.", "The learned potential PET-MAD, first guess at the structure, which DFT may not use (4 atoms): 13 s on 4 vCPUs (AMD EPYC).", "The learned potential PET-OMat, relaxations of the shaken end members, with the choice of their supercell (64 atoms): 37 s on 4 vCPUs (AMD EPYC).", "icet and the learned potential PET-OMat, search for a special quasirandom structure, and its relaxation to start DFT from (64 atoms): 86 s on 4 vCPUs (AMD EPYC).", "r²SCAN relaxation, unconverged, 8 runs (64 atoms, 48 k-points): from 4.2 min (7 steps) to 21 min (spin-polarised, 6 steps) on 16 vCPUs, summing to 88 min.", "r²SCAN single point (64 atoms, 120 k-points, spin-polarised): 92 min on 16 vCPUs (AMD EPYC).", "Together these used 52 vCPU-hours.", "Its runs, timed or not, include those on its pure end members."]}}